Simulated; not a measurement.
{"formula": "TiC", "space_group": "Fm-3m", "property": "surface energy and work function", "of": {"face": "(1 1 1)", "termination": "half a plane of Ti, with C at 1.25 Å beneath it as cut"}, "method": {"name": "r²SCAN on a slab", "program": "dft", "known_error": "In our r²SCAN tests, work functions were 0.2 eV too low on average and up to 0.7 (37 faces of 16 crystals), and five elements' mean surface energies within 21% of measurement; compounds' are untested."}, "notes": ["The surface stress is rough: in our test on one face of a metal, it went from 0.8 to 1.9 N/m with the mesh and the thickness.", "The cut leaves half of one plane on each side, and a face that ends in a whole plane can have very different values.", "The cut breaks 61.7 Ti–Ti (3.06 Å) and 37.0 Ti–C (2.16 Å) bonds per nm², for the two new faces together.", "The slab is bare and stoichiometric. A learned potential (PET-OMat) chose its cut and starting positions, from which r²SCAN relaxed it. A reconstruction may have been missed, and no other thickness was tried."], "values": {"surface_energy_J_per_m2": 4.6, "work_function_eV": 2.5, "tensile_surface_stress_averaged_over_directions_N_per_m": -1.4, "outer_atoms_move_out_from_slab_middle_A": {"Ti": -0.26}}, "measured": ["Measured on TiC (Fm-3m): mean surface energy 1.19 J/m² (polycrystal).", "Measured on TiC (Fm-3m): mean surface energy 1.19 J/m² (face).", "Measured: work function 4.7 eV ((111) face)."], "structure": {"cell": {"a": 4.328}, "sites": [["Ti", "4a", 0, 0, 0], ["C", "4b", 0.5, 0.5, 0.5]], "relaxed_in": "r²SCAN", "starting_structure": "a measured one from the Crystallography Open Database", "slab": {"atoms": 24, "thickness_A": 15.0, "surface_cell": {"a": 3.06, "b": 5.3, "gamma": 90.0}}}, "ground_state": {"method": "r²SCAN", "program": "dft", "energy_above_hull_meV_per_atom": 0, "magnetic_order": "none"}, "notes_on_the_results": {"notes": ["Another cut of this face gives 4.51 J/m²."]}, "run_times": {"this_property": ["The learned potential PET-OMat, first guess at the structure, which DFT may not use (2 atoms): 8 s on 4 vCPUs (AMD EPYC).", "The learned potential PET-OMat, screening and relaxations of candidate slabs, 3 runs (at most 112 atoms): from 22 s (1 face) to 38 s (7 faces) on 16 vCPUs (AMD EPYC), summing to 83 s.", "r²SCAN relaxation in a fixed cell, 5 runs (cell with vacuum): from 9 s (14 atoms, 144 k-points, 4 steps) to 85 s (40 atoms, 54 k-points, 5 steps) on 16 vCPUs, summing to 4.4 min.", "r²SCAN single point, 5 runs: from 15 s (2 atoms, 9,720 k-points) to 29 s (4 atoms, 5,148 k-points) on 4 vCPUs (AMD EPYC), summing to 1.8 min.", "r²SCAN single point, 4 runs (cell with vacuum): from 11 s (20 atoms, 234 k-points) to 50 s (40 atoms, 117 k-points) on 16 vCPUs, summing to 2.1 min.", "Together these used 2.2 vCPU-hours.", "These runs were for 5 cuts of its faces together."]}}